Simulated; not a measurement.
{"formula": "TiCrPd14", "space_group": "P4/mmm", "property": "altermagnetism and spin splitting", "method": {"name": "r²SCAN", "program": "dft", "known_error": "Its classing of a given order agreed with a second analysis for all 137 antiferromagnets in our tests, so it is as sure as the calculated order and structure."}, "notes": ["The remaining notes are on the crystal's structure and ground state.", "r²SCAN puts the magnetic metals Cr, Fe and Co too low in energy beside many of their compounds, so one that has been made can seem unstable, most of all where that element is among its competing phases.", "r²SCAN can give a metal moments that are too large, or that the real one lacks, and can choose the wrong order."], "values": {"is_altermagnet": false, "largest_spin_moment_within_a_sphere_μB": 3.26}, "structure": {"cell": {"a": 5.518, "c": 7.796}, "sites": [["Ti", "1a", 0, 0, 0], ["Cr", "1c", 0.5, 0.5, 0], ["Pd", "1b", 0, 0, 0.5], ["Pd", "1d", 0.5, 0.5, 0.5], ["Pd", "2e", 0, 0.5, 0.5], ["Pd", "2f", 0, 0.5, 0], ["Pd", "8r", 0.2487, 0.2487, 0.2432]], "relaxed_in": "r²SCAN", "starting_structure": "a calculated one from the Alexandria database"}, "ground_state": {"method": "r²SCAN", "program": "dft", "energy_above_hull_meV_per_atom": 17, "magnetic_order": "antiferromagnetic"}, "notes_on_the_results": {"notes": ["In the calculated order, spins are parallel out to 5.52 Å, and opposed in 1/3 of the Cr–Cr pairs at 7.80 Å and in all at 9.55 Å. The real crystal's pattern can be another.", "It isn't an altermagnet, since a translation takes one spin's atoms to the other's, which makes the two spins' bands the same at every k-point. None of the orders that were searched is one."]}}